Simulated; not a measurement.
{"fragment": "CH2", "formula": "CH2", "covered_by": "Br*, 7 in the cell, or 6.2 a nm²", "face": "Mo(110)", "about": "Part of a network of reactions for the thermal atomic layer deposition of Mo on itself. The slab was cut from the crystal at rev-vdW-DF2's lattice (a = 3.149 Å), and is 6.7 Å thick, with its lowest 50% of atoms held. In rev-vdW-DF2's tests of this slab with Cl, CO and an adatom, a finer k-mesh than the energies' moved an energy of adsorption by up to 0.03 eV (1.5%), a wider cell (where the site was the same) by 0.02 eV (0.8%), and more held layers by 0.02 eV (0.9%), where the percentages are of those energies' mean size. ", "method": "Plane-wave PAW DFT in our DFT code. rev-vdW-DF2 made the structures and vibrations, from starts that learned potentials proposed, and r²SCAN+rVV10, optB88-vdW and RPBE are single points on those structures. optB88-vdW is close kin to rev-vdW-DF2, so their agreement shows little. RPBE has no dispersion, so it binds large fragments too weakly, to the slab and to each other. A star marks what is adsorbed. Energies are electronic, with no zero-point energy unless they say so. PET-MAD ran with D3 dispersion. The slab is Mo64, with its lowest 32 atoms held, in a cell of 1.12 nm² by 22.5 Å, with a dipole correction. Its k-mesh is 2×2 shifted for structures and 3×3 for energies, which are extrapolated from a Gaussian smearing of 0.2 eV. Each energy had a search for lower electronic states. rev-vdW-DF2's also tested for a magnet, and the other methods have spin only where it found one. In a bond or a structure the slab's atoms are marked (s) and the layer's (l), and z is from the slab's highest atom under the layer alone. Atoms count as bonded within 1.22 times the sum of their covalent radii plus 0.1 Å, and hollows of different stacking aren't told apart. Wavenumbers are with the slab held still, so by the reduced mass the stretch of a bond to one of its atoms is too low, by up to about half where that atom is much the lighter. The layer is held still too, so the stretch of a heavy atom's bond to one of its light atoms can be several times too low. The layer's copies are spectators, and whatever the equation names is added to them. Every structure has that same count, which stay whole on the slab but are arranged anew, and its energy is taken against the layer alone, as its own search arranged it, which needn't be the lowest way. What is added can squeeze the spectators into the rest of a small cell, which can cost more than on a wide face at this coverage. Only a metal atom that is added, bare or in a complex, may bond to spectators, and not if one of its ligands is their like. Any other bond to one counts as another species, and so as another step. Whether such a layer would form, or last at a process's temperature, isn't tested here.", "the_layer_alone_in_rev-vdW-DF2": {"copies_by_their_bonds": {"Br to 3 Mo": 6, "Br to 4 Mo": 1}}, "known_errors": ["Against 9 binding energies of H, O and small molecules on Ru, Rh and Ir, derived from measurements, the mean absolute error was 0.33 eV (29% of the mean size) in rev-vdW-DF2, 0.49 (43%) in r²SCAN+rVV10, 0.33 (29%) in optB88-vdW and 0.29 (25%) in RPBE. In rev-vdW-DF2, all of them were too strong. RPBE's error is mostly that of NH₃ and two alkanes, which it binds too weakly or not at all. In rev-vdW-DF2, 7 differences between them of over 0.2 eV (0.61 on average) were 25% off, and 100% had the right sign. So rev-vdW-DF2 missed our pass mark (0.2 eV and 25%, with differences under 50% off and 85% right in sign). Trends between faces are barely tested. No measured case had a halogen, a precursor or a large ligand, or was on Mo or a compound.", "That check is of clean faces. Among spectators only two values were checked, water's binding among O on Ru and CO's barrier to burning among O on Rh (with 0.44 of a layer, against the measured 0.5), and the mean absolute error was 0.18 eV (20% of the mean size) in rev-vdW-DF2, 0.33 (37%) in r²SCAN+rVV10, 0.18 (21%) in optB88-vdW and 0.27 (30%) in RPBE. These are too few for a pass.", "A lower arrangement may exist. A fragment that is no step's reactant has seldom had such a start.", "Of 161 random states and tops on covered faces, a search twice as long from another seed found one lower by over 0.1 eV for 29 (18%), by 1.12 eV at most, and only a higher one for 25. It found one for 1 of the 2 that had none.", "In 14 random cases with no spin in the narrower cells, VASP's r²SCAN+rVV10 gave the saddles' heights over their two ends within 0.008 eV of this program's on average (1.0% of their mean size), and 0.04 eV at worst."], "search": "The learned potential PET-MAD relaxed 72 starts, and then 32 changes to the lowest. Some were set aside, as it bonded to a spectator (17 starts). Another learned potential relaxed the lowest again. DFT relaxed 3 of the proposed structures.", "reaction": "CH4(g) → CH2* + H2(g)", "its_energy_eV": {"covered": {"rev-vdW-DF2": 0.37, "r²SCAN+rVV10": 0.37, "optB88-vdW": 0.41, "RPBE": 0.94, "range": "0.57 eV, 109% of their mean size (0.04 eV without RPBE)", "signs": "agree"}, "clean": {"rev-vdW-DF2": 0.24, "r²SCAN+rVV10": 0.19, "optB88-vdW": 0.3, "RPBE": 0.71}}, "rise_from_the_clean_face_eV": {"rev-vdW-DF2": 0.13, "r²SCAN+rVV10": 0.18, "optB88-vdW": 0.1, "RPBE": 0.23, "range": "0.13 eV, 81% of their mean size (0.08 eV without RPBE)", "signs": "agree"}, "in_rev-vdW-DF2": {"bonded": "C to 3 Mo; H to 1 Mo", "bonded_on_the_clean_face": "C to 3 Mo; H to 1 Mo", "bonds_to_the_slab_Å": {"C1–Mo(s)": [2.2, 2.2, 2.21], "H3–Mo(s)": [1.98]}, "own_bonds_Å": {"C1–H2": 1.1, "C1–H3": 1.17}, "bader_charge_e": -0.75, "bader_charges_e": {"C1": -0.78, "H2": 0.07, "H3": -0.03}, "work_function_eV": {"the_layer_alone": 4.38, "with_it": 4.34}, "wavenumbers_cm-1": "293 318 410 514 605 663 1429 2306 2991", "to_the_nearest_spectators_Å": ["C1–Br(l) 3.54", "C1–Br(l) 3.54", "H3–Br(l) 3.59"], "structure_Å": "C1 0.00 0.00 1.34; H2 -0.44 0.31 2.30; H3 0.90 -0.63 1.73; Mo(s) 0.37 1.68 -0.04; Mo(s) 1.30 -0.92 -0.19; Mo(s) -1.46 -0.91 -0.04; Br(l) 0.46 3.44 2.03; Br(l) -3.09 -1.58 2.03; Br(l) 0.46 -4.18 2.03"}, "run_times": ["a search for a fragment's layers with the learned potential PET-MAD (78 atoms): 1,186 s on 16 vCPUs (AMD EPYC).", "anneals by molecular dynamics, and relaxations with a learned potential, and not DFT (71 atoms): 87 s on one shared H100.", "relaxations with a learned potential, and not DFT, 2 runs (71 to 74 atoms): 1 to 2 s each on one shared H100.", "rev-vdW-DF2 relaxation of a slab in our DFT code, 7 runs (71 to 74 atoms): 37 to 107 s each on 16 vCPUs (AMD EPYC, Intel Xeon).", "rev-vdW-DF2 single point on a slab in our DFT code, with a search for lower electronic states, 3 runs (71 to 74 atoms): 21 to 263 s each on 16 vCPUs (AMD EPYC).", "a search for a fragment's poses with the learned potential PET-MAD (67 atoms): 75 s on 16 vCPUs (AMD EPYC).", "a search for a fragment's poses among spectators with the learned potential PET-MAD (74 atoms): 190 s on 16 vCPUs (AMD EPYC).", "r²SCAN+rVV10 single point on a slab in our DFT code, with a search for lower electronic states, 2 runs (71 to 74 atoms): 138 to 139 s each on 16 vCPUs (AMD EPYC).", "optB88-vdW single point on a slab in our DFT code, with a search for lower electronic states, 2 runs (71 to 74 atoms): 43 to 47 s each on 16 vCPUs (AMD EPYC).", "RPBE single point on a slab in our DFT code, with a search for lower electronic states, 2 runs (71 to 74 atoms): 32 to 67 s each on 16 vCPUs (AMD EPYC).", "rev-vdW-DF2 force constants of an adsorbate by finite differences in our DFT code (74 atoms): 824 s on 16 vCPUs (Intel Xeon)."]}